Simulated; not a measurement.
{"formula": "K3Y3TiS8", "space_group": "R-3m", "property": "Bader charges", "method": {"name": "r²SCAN+rVV10, with Bader's analysis of the density", "program": "our DFT code", "known_error": "In our tests on over 100 crystals, our DFT code's and VASP's mean charges of an element differed by 0.01 e in the median, and by about 0.3 e at most, in perchlorates, where our DFT code's match a calculation with all the electrons."}, "notes": ["Sites are numbered by element in the order of the structure's list, and are given only where an element's atoms differ by 0.05 e or more.", "A Bader charge is not an oxidation state: in a salt it's usually smaller, and in an alloy it also counts how the atoms share the space.", "Our own script averages the atoms' charges, and gives any maximum of the density on a bond between two like atoms of a non-metal or metalloid to those atoms.", "The remaining notes are on the crystal's structure and ground state.", "The gap in r²SCAN+rVV10 is typically 20 to 30% too narrow, by our tests."], "structure": {"cell": {"a": 7.799, "c": 22.168}, "sites": [["K", "9d", 0.5, 0, 0.5], ["Y", "9e", 0.5, 0, 0], ["Ti", "3a", 0, 0, 0], ["S", "6c", 0, 0, 0.265], ["S", "18h", 0.1528, 0.8472, 0.0635]], "relaxed_in": "r²SCAN+rVV10", "starting_structure": "a calculated one from the Alexandria database"}, "values": {"mean_charges_e": {"K": 0.81, "Y": 2.02, "Ti": 1.93, "S": -1.31}, "charges_of_unlike_sites_e": {"S1": -1.4, "S2": -1.27}, "mean_basin_volumes_Å3": {"K": 21.1, "Y": 14.4, "Ti": 9.3, "S": 32.6}}, "ground_state": {"method": "r²SCAN+rVV10", "program": "our DFT code", "energy_above_hull_meV_per_atom": 39, "magnetic_order": "none"}, "notes_on_the_results": {"notes": ["The basins leave out 3% of the cell, where the density is under 0.001 electrons per bohr³."]}, "run_times": {"this_property": ["Our DFT code, r²SCAN+rVV10 single point with Bader charges (15 atoms, 100 k-points): 45 s on 4 vCPUs (Intel Xeon)."]}}